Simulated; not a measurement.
{"formula": "HfZrRh2Bi2", "space_group": "Pm", "property": "relaxed structure and formation energy", "method": {"name": "r²SCAN", "program": "dft", "known_error": "On compounds other than oxides and halides in our tests, it missed measured formation enthalpies by 0.06 eV per atom and volumes by 1.6% on average. Its competing phases and elements may have used any of our builds. Put on one zero, their energies agreed within 0.13 meV per atom in nine of ten, but about one magnetic run in fifty ended in another state."}, "notes": ["A learned potential took the relaxation's first steps, and DFT finished it. No distortion of lower symmetry was looked for, except any that an order of spins or orbitals brings, so the crystal may be unstable against one.", "The values with spin–orbit coupling rest on a further run, with no atom moved. All the others leave it out. In our tests on four compounds of Pb, formation energies lay 0.12 eV per atom below measured enthalpies on average without the coupling, and 0.03 below with it.", "The hull is built from a list of measured and predicted phases of these elements, in the same method. Most of those were relaxed by a learned potential and then loosely by DFT, which in a few left the potential's cell as it was.", "In our tests the cohesive energies of 22 transition metals missed by 0.4 eV per atom on average, and a compound carries its elements' errors in proportion.", "Without spin–orbit coupling, which lowers free atoms of Tl, Pb, Bi and Po, the cohesive energy is too high.", "A label such as Hf1 counts that element's sites, in the structure's order.", "The formation energy is relative to hcp Hf, ω-Zr (lower in r²SCAN than its usual form), fcc Rh and rhombohedral Bi.", "Our list of phases has no other structure of this formula, so none was compared."], "caution": "Some of these results are doubtful; see the notes after them.", "structure": {"cell": {"a": 9.041, "b": 4.52, "c": 13.561, "beta": 109.47}, "sites": [["Hf", "1a", 0, 0, 0], ["Hf", "1a", 0.2497, 0, 0.5003], ["Hf", "1a", 0.4999, 0, 0.0002], ["Hf", "1b", 0.1252, 0.5, 0.7503], ["Zr", "1a", 0.7504, 0, 0.5007], ["Zr", "1b", 0.3748, 0.5, 0.2502], ["Zr", "1b", 0.6252, 0.5, 0.7507], ["Zr", "1b", 0.8751, 0.5, 0.25], ["Rh", "1a", 0.1877, 0, 0.8751], ["Rh", "1a", 0.4365, 0, 0.3759], ["Rh", "1a", 0.688, 0, 0.8765], ["Rh", "1a", 0.9391, 0, 0.3757], ["Rh", "1b", 0.062, 0.5, 0.1239], ["Rh", "1b", 0.311, 0.5, 0.625], ["Rh", "1b", 0.5617, 0.5, 0.1241], ["Rh", "1b", 0.8144, 0.5, 0.6263], ["Bi", "1a", 0.1248, 0, 0.2497], ["Bi", "1a", 0.3747, 0, 0.7503], ["Bi", "1a", 0.6249, 0, 0.2502], ["Bi", "1a", 0.8758, 0, 0.751], ["Bi", "1b", 0.0004, 0.5, 0.5004], ["Bi", "1b", 0.2498, 0.5, 0.9996], ["Bi", "1b", 0.4999, 0.5, 0.5009], ["Bi", "1b", 0.75, 0.5, 0.0003]], "relaxed_in": "r²SCAN", "before_relaxation": {"source": "a calculated one from the Open Quantum Materials Database", "space_group": "Pm", "cell": {"a": 9.091, "b": 4.545, "c": 13.636, "beta": 109.47}, "sites": [["Hf", "1a", 0, 0, 0], ["Hf", "1a", 0.2498, 0, 0.5003], ["Hf", "1a", 0.4999, 0, 0.0001], ["Hf", "1b", 0.1251, 0.5, 0.7503], ["Zr", "1a", 0.7505, 0, 0.5006], ["Zr", "1b", 0.3747, 0.5, 0.2501], ["Zr", "1b", 0.6252, 0.5, 0.7506], ["Zr", "1b", 0.8752, 0.5, 0.25], ["Rh", "1a", 0.1876, 0, 0.8751], ["Rh", "1a", 0.4361, 0, 0.376], ["Rh", "1a", 0.6883, 0, 0.8768], ["Rh", "1a", 0.9397, 0, 0.3759], ["Rh", "1b", 0.0618, 0.5, 0.1236], ["Rh", "1b", 0.3105, 0.5, 0.6246], ["Rh", "1b", 0.5617, 0.5, 0.1236], ["Rh", "1b", 0.815, 0.5, 0.6264], ["Bi", "1a", 0.1248, 0, 0.2497], ["Bi", "1a", 0.3749, 0, 0.7503], ["Bi", "1a", 0.625, 0, 0.2501], ["Bi", "1a", 0.8756, 0, 0.7509], ["Bi", "1b", 0.0003, 0.5, 0.5004], ["Bi", "1b", 0.2498, 0.5, 0.9996], ["Bi", "1b", 0.5001, 0.5, 0.5008], ["Bi", "1b", 0.75, 0.5, 0.0002]]}}, "values": {"formation_energy_eV_per_atom": -0.788, "energy_above_hull_meV_per_atom": 0, "cohesive_energy_eV_per_atom": 5.37, "band_gap_eV": 0.95, "gap_is_direct": true, "least_direct_gap_eV": 0.95, "density_g_per_cm3": 11.36, "volume_Å3_per_atom": 21.77, "magnetic_order": "none", "formation_energy_with_spin_orbit_eV_per_atom": -0.739, "band_gap_with_spin_orbit_eV": 0.95, "least_direct_gap_with_spin_orbit_eV": 0.95, "dimensions_of_bonding": 3, "is_polar": true, "nearest_neighbours_Å": {"Hf–Rh": 2.75, "Rh–Bi": 2.75, "Zr–Rh": 2.77}, "neighbours": {"Hf1, Hf2, Hf3 and Hf4": "4 Rh at 2.75 to 2.77 Å and 6 Bi at 3.18 to 3.20 Å", "Zr1, Zr2, Zr3 and Zr4": "4 Rh at 2.77 to 2.78 Å and 6 Bi at 3.19 to 3.21 Å", "Rh1": "4 Bi at 2.76 Å and 4 Hf at 2.77 Å", "Rh2, Rh4 and Rh8": "1 Hf at 2.75 to 2.76 Å, 4 Bi at 2.77 to 2.78 Å and 3 Zr at 2.77 to 2.78 Å", "Rh3, Rh5 and Rh7": "2 Hf at 2.76 Å, 4 Bi at 2.76 to 2.78 Å and 2 Zr at 2.77 to 2.78 Å", "Rh6": "4 Bi (1 at 2.75 and 3 at 2.77 Å), 3 Hf (1 at 2.76 and 2 at 2.77 Å) and 1 Zr at 2.78 Å", "Bi1 and Bi7": "4 Rh at 2.77 to 2.78 Å, 2 Hf at 3.19 to 3.20 Å and 4 Zr at 3.19 to 3.21 Å", "Bi2 and Bi8": "4 Rh at 2.76 to 2.78 Å, 4 Hf at 3.19 to 3.20 Å and 2 Zr at 3.19 to 3.20 Å", "Bi3": "4 Rh at 2.78 Å, 1 Hf at 3.20 Å and 5 Zr at 3.20 Å", "Bi4 and Bi5": "4 Rh at 2.75 to 2.78 Å, 3 Hf at 3.18 to 3.19 Å and 3 Zr at 3.20 Å", "Bi6": "4 Rh at 2.76 Å, 5 Hf (3 at 3.19 and 2 at 3.20 Å) and 1 Zr at 3.20 Å"}, "lowest_mixture_of_other_formulas": [{"formula": "HfRhBi", "space_group": "F-43m", "share_of_atoms": 0.5, "formation_energy_eV_per_atom": -0.737, "structure_is_from": "Alexandria"}, {"formula": "ZrRhBi", "space_group": "F-43m", "share_of_atoms": 0.5, "formation_energy_eV_per_atom": -0.838, "structure_is_by_analogy": true}], "energy_above_that_mixture_meV_per_atom": -1}, "notes_on_the_results": {"notes": ["No moments survive from a start with parallel spins.", "The band gap is direct, at Γ.", "Spin–orbit coupling narrows the gap in r²SCAN little, if at all. In our tests on such compounds of Pb, Bi or Po, that gap was typically 20 to 30% narrower than HSE06's, which may itself be too wide."]}, "run_times": {"relaxation_and_ground_state": ["The learned potential PET-MAD, first guess at the structure, which DFT may not use (24 atoms): 13 s on 4 vCPUs (AMD EPYC).", "r²SCAN single point, 2 runs (24 atoms): 51 s (24 k-points) and 81 s (18 k-points, spin-polarised) on 4 vCPUs (Intel Xeon).", "r²SCAN single point, 2 runs (24 atoms): 22 s (80 k-points) and 23 s (96 k-points) on 16 vCPUs (AMD EPYC).", "r²SCAN relaxation (24 atoms, 48 k-points, 4 steps): 52 s on 16 vCPUs (Intel Xeon).", "r²SCAN single point with band energies, 2 runs (24 atoms, 48 k-points): 23 s (bands at 5 k-points) and 56 s (bands at 108 k-points) on 16 vCPUs (AMD EPYC).", "r²SCAN+SOC single point with band energies (24 atoms, 24 k-points, bands at 12 k-points): 1.9 min on 16 vCPUs (Intel Xeon).", "Together these used 86 vCPU-minutes."]}}